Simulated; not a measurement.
{"formula": "Mn3Sn", "space_group": "Pm-3n", "property": "orbital make-up of the electronic states", "method": {"name": "r²SCAN, with Löwdin's projections of the states", "program": "our DFT code", "known_error": "In our tests on 61 crystals, our DFT code and VASP agreed within 0.05 eV on a centre and 1 point on a share nine times in ten, but another choice of orbitals often changes a share by 10 to 60% of itself, and typically moves a centre by 0.1 eV, or by 0.3 for an early metal's d and 0.7 for a metal's p."}, "notes": ["Our DFT code projects the states on free atoms' orbitals, made orthogonal by Löwdin's method, and our own script averages over energy, so counts and shares are approximate.", "A shell's centre is the mean energy of the middle 80% of its filled states, over all its element's atoms, and its marks are the means around their 10% and 90% points. Its count includes its share of the bonds, so a formally empty shell has one too.", "Energies are from the Fermi level, and states are counted down to −12 eV, or −17 for Sn 5s and Sn 5p. A shell may have gaps between its marks, so its centre is a mean and needn't be a level. Weight in a distant band can pull a mark far out, and the centre too.", "Densities of states are of both spins, and are converged to about 5%, except beside narrow peaks and in dips. Those at the Fermi level are averaged over about 0.1 eV, so beside a steep edge they take in its tail.", "The rest of the states lies in shells that aren't named, such as most elements' outer s, or in no orbital, as between the atoms. Most metals' empty p shells aren't projected on, so their neighbours' counts and shares take in part of that weight.", "These states are calculated without spin–orbit coupling, which would split Sn 5p.", "The remaining notes are on the crystal's structure and ground state.", "r²SCAN can give a metal moments that are too large, or that the real one lacks, and can choose the wrong order.", "r²SCAN's large moments on Mn made several metals' volumes over 5% too large in our tests."], "caution": "The crystal's structure or ground state is in some doubt; see the notes after the results.", "structure": {"cell": {"a": 5.118}, "sites": [["Mn", "6c", 0.25, 0, 0.5], ["Sn", "2a", 0, 0, 0]], "relaxed_in": "r²SCAN", "starting_structure": "a calculated one from the Alexandria database"}, "values": {"filled_shells": {"Mn 3d": {"electrons_per_atom": 5.7, "centre_eV": -2.95, "lower_mark_eV": -4.4, "upper_mark_eV": -1.1}, "Sn 5s": {"electrons_per_atom": 1.5, "centre_eV": -8.44, "lower_mark_eV": -9.7, "upper_mark_eV": -3.6}, "Sn 5p": {"electrons_per_atom": 3.6, "centre_eV": -3.55, "lower_mark_eV": -5.8, "upper_mark_eV": -1.0}}, "states_at_the_fermi_level_per_eV_per_atom": 0.63, "mean_states_per_eV_per_atom_in_ranges_from_the_fermi_level": {"−1.5 to 0 eV": 0.57, "−0.3 to 0 eV": 0.64, "0 to 0.3 eV": 0.6, "0 to 1.5 eV": 0.78}, "shares_at_the_fermi_level_percent": {"Mn 3d": 74, "Sn 5p": 8, "Sn 5s": 1, "the rest": 17}, "states_at_the_fermi_level_per_eV_per_atom_of_its_element": {"Mn 3d": 0.62, "Sn 5s": 0.019, "Sn 5p": 0.21}}, "ground_state": {"method": "r²SCAN", "program": "our DFT code", "energy_above_hull_meV_per_atom": 51, "magnetic_order": "ferrimagnetic"}, "notes_on_the_results": {"notes": ["Within 1.5 eV of the Fermi level the density of states, per eV and atom and averaged over about 0.1 eV, is highest (1.06) at +1.35 eV. Within 1.5 eV of the Fermi level it is lowest (0.47) at −1.30 eV.", "The remaining notes are on the crystal's structure and ground state.", "The crystal lies 51 meV per atom above another structure of this formula, one built by analogy with a form of Ni₃Sn, in space group Pm-3m.", "Another structure of this formula, a measured one (COD 1522909) in space group P6_3/mmc, lies 34 meV per atom below the crystal.", "In its magnetic order, a distortion strains the crystal by up to 0.9% and shifts atoms by up to 0.03 Å, which is averaged out in the structure that is given."]}, "run_times": {"this_property": ["Our DFT code, r²SCAN single point with density of states (8 atoms, 7×7×7 k-mesh, 13×13×13 k-mesh for the density of states, spin-polarised): 38 s on 16 vCPUs (Intel Xeon)."]}}